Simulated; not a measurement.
{"formula": "Na2H2P2O6·6H2O", "space_group": "C2/c", "property": "band gap", "method": {"name": "HSE06, without phonons or spin–orbit coupling, but for the values that name the coupling", "program": "dft"}, "notes": ["Coordinates of k are in the reciprocal axes of the conventional cell."], "values": {"band_gap_eV": 6.83, "gap_type": "indirect, but nearly direct", "valence_top_at": "zone-boundary point k = (0.5, 0.5, 0)", "conduction_bottom_at": "Γ", "least_direct_gap_eV": 6.84, "least_direct_gap_at": "Γ", "band_gap_with_spin_orbit_eV": 6.83}, "structure": {"cell": {"a": 13.874, "b": 6.867, "c": 12.39, "beta": 115.31}, "sites": [["Na", "8f", 0.2389, 0.1174, 0.2367], ["H", "8f", 0.0076, 0.0206, 0.8886], ["H", "8f", 0.0281, 0.321, 0.6405], ["H", "8f", 0.0615, 0.1567, 1.0005], ["H", "8f", 0.1684, 0.223, 0.5456], ["H", "8f", 0.1744, 0.1321, 0.8981], ["H", "8f", 0.2064, 0.4284, 0.0499], ["H", "8f", 0.2197, 0.3718, 0.4046], ["P", "8f", 0.002, 0.3707, 0.1625], ["O", "8f", 0.0458, 0.1459, 0.9157], ["O", "8f", 0.0599, 0.1927, 0.1485], ["O", "8f", 0.0731, 0.4436, 0.6718], ["O", "8f", 0.11, 0.4007, 0.4329], ["O", "8f", 0.2175, 0.1438, 0.612], ["O", "8f", 0.2357, 0.1247, 0.8791]], "relaxed_in": "r²SCAN+rVV10", "starting_structure": "a measured one from the Crystallography Open Database"}, "ground_state": {"method": "r²SCAN+rVV10", "program": "dft", "energy_above_hull_meV_per_atom": 22, "band_gap_eV": 5.71, "magnetic_order": "none"}, "notes_on_the_results": {"notes": ["Spin–orbit coupling doesn't change the gap in r²SCAN on this structure, and so is taken not to change HSE06's.", "The remaining notes are on the crystal's structure and ground state.", "Its volume ends 5% smaller than in the measured structure from which it began. The calculation leaves out thermal and zero-point expansion."], "on_the_method": {"known_error": "In our tests on 19 crystals other than halides to which it gave over 6 eV, HSE06 missed the measured gap, mostly an edge of absorption, by 0.65 eV on average, and was usually too narrow."}}, "run_times": {"this_property": ["HSE06 single point with band energies (60 atoms, 15 k-points, bands at 6 k-points): 46 s on 16 vCPUs (AMD EPYC).", "r²SCAN single point, 2 runs (60 atoms): 11 s (25 k-points) and 15 s (81 k-points) on 16 vCPUs (AMD EPYC).", "r²SCAN single point with band energies, 2 runs (60 atoms, 25 k-points): 15 s (bands at 55 k-points) and 15 s (bands at 19 k-points) on 16 vCPUs (AMD EPYC).", "r²SCAN+SOC single point with band energies (60 atoms, 25 k-points, with a search for the band edges over many further k-points): 63 s on 16 vCPUs (AMD EPYC).", "Together these used 44 vCPU-minutes.", "Of these, the runs added for a study of the band edges with spin–orbit coupling (methods run: r²SCAN, r²SCAN+SOC) used 32 vCPU-minutes.", "A calculation may also rest on runs that weren't added for it."]}}